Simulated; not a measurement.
{"formula": "Cs3KIn2Br6", "space_group": "C2/m", "property": "band gap", "method": {"name": "HSE06, without phonons or spin–orbit coupling, but for the values that name the coupling", "program": "dft", "known_error": "In our tests on 31 oxides and halides of Zn, Cd, Ga, In, Ge, Sn or Sb, HSE06's gap was nearly always narrower than the measured one, by 0.55 eV on average."}, "notes": ["Coordinates of k are in the reciprocal axes of the conventional cell."], "caution": "The crystal's structure or ground state is in some doubt; see the notes after the results.", "values": {"band_gap_eV": 3.7, "gap_type": "indirect", "valence_top_at": "zone-boundary point k = (0.5, 0.5, −0.5)", "conduction_bottom_at": "zone-boundary point k = (0, 0, 0.5)", "least_direct_gap_eV": 4.01, "least_direct_gap_at": "zone-boundary point k = (1, 0, −0.5)", "band_gap_with_spin_orbit_eV": 3.67}, "structure": {"cell": {"a": 20.275, "b": 5.061, "c": 9.23, "beta": 94.37}, "sites": [["Cs", "2a", 0, 0, 0], ["Cs", "4i", 0.313, 0, 0.7485], ["K", "2c", 0, 0, 0.5], ["In", "4i", 0.3398, 0, 0.2548], ["Br", "4i", 0.1568, 0, 0.5116], ["Br", "4i", 0.1681, 0, -0.0283], ["Br", "4i", 0.4869, 0, 0.2687]], "relaxed_in": "r²SCAN+rVV10", "starting_structure": "a calculated one from the Alexandria database"}, "ground_state": {"method": "r²SCAN+rVV10", "program": "dft", "energy_above_hull_meV_per_atom": 56, "band_gap_eV": 3.2, "magnetic_order": "none"}, "notes_on_the_results": {"notes": ["The gap with spin–orbit coupling is HSE06's, less the 0.03 eV that the coupling takes from the gap in r²SCAN on this structure.", "The remaining notes are on the crystal's structure and ground state.", "The crystal's relaxation moved far from the starting structure."]}, "run_times": {"this_property": ["HSE06 single point with band energies (12 atoms, 10 k-points, bands at 6 k-points): 22 s on 16 vCPUs (Intel Xeon).", "r²SCAN single point, 2 runs (12 atoms): 12 s (25 k-points) and 22 s (80 k-points) on 4 vCPUs (Intel Xeon).", "r²SCAN single point with band energies, 3 runs (12 atoms, 25 k-points): from 5 s (bands at 38 k-points) to 19 s (bands at 55 k-points) on 16 vCPUs, summing to 29 s.", "r²SCAN+SOC single point with band energies (12 atoms, 25 k-points, with a search for the band edges over many further k-points): 9 s on 16 vCPUs (AMD EPYC).", "Together these used 18 vCPU-minutes.", "Of these, the runs added for a study of the band edges with spin–orbit coupling (methods run: r²SCAN, r²SCAN+SOC) used 12 vCPU-minutes.", "A calculation may also rest on runs that weren't added for it."]}}